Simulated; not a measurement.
{"formula": "BaN", "space_group": "C2/m", "property": "infrared spectrum", "method": {"name": "r²SCAN+rVV10, from the harmonic vibrations at Γ and the Born charges, with those charges from Berry phases, and with the electronic permittivity in HSE06", "program": "dft", "known_error": "In our tests of r²SCAN on 200 measured infrared and Raman lines of 41 crystals, half of the frequencies were within 1.6% and nine in ten within 7%, soft ones worst, but no intensity was compared with a measurement; none of those tests was on a magnet."}, "notes": ["In our tests HSE06's electronic permittivity was 5% below the measured one in MnO, and 7 to 25% below PBEsol+U's in four oxides.", "By symmetry, the optical modes are 8Ag + 4Bg, seen in Raman spectra alone; and 3Au + 6Bu, seen in infrared spectra alone.", "Only a few kinds of bond are examined in naming a mode's motion, so it may also stretch others.", "The magnetic order has less symmetry than the atoms, and the modes are averaged over its domains, so any splitting that it causes is left out.", "The lines are at their harmonic, transverse frequencies. Stability away from Γ wasn't calculated. Intensities are areas, averaged over directions and for a mole of the formula as it's written. A relative one has the largest as 100, and is null where symmetry forbids the line. Brackets give the direction of the field that is absorbed. Only the main shares of the kinetic energy are given.", "The remaining notes are on the crystal's structure and ground state.", "r²SCAN+rVV10 can choose the wrong magnetic order, or give one to a crystal that really has none."], "caution": "Some of these results are doubtful; see the notes after them.", "structure": {"cell": {"a": 14.244, "b": 3.953, "c": 6.813, "beta": 91.01}, "sites": [["Ba", "4i", 0.1443, 0, 0.4104], ["Ba", "4i", 0.3577, 0, 0.0912], ["N", "4i", 0.238, 0, 0.7521], ["N", "4i", 0.4846, 0, 0.4151]], "relaxed_in": "r²SCAN+rVV10", "starting_structure": "a guess, made by putting other elements into another crystal's structure, and relaxing or resizing it with learned potentials"}, "values": {"infrared_active_lines": 9, "strongest_line_cm-1": 178, "its_intensity_km_per_mol": 630, "total_intensity_km_per_mol": 1720, "highest_polar_longitudinal_frequency_cm-1": 433, "lines": [{"frequency_cm-1": 63, "symmetry": "Au (∥ b)", "relative_intensity": 0, "raman_active": false, "kinetic_energy": "Ba 97%"}, {"frequency_cm-1": 66, "symmetry": "Bg", "relative_intensity": null, "raman_active": true, "kinetic_energy": "Ba 98%"}, {"frequency_cm-1": 71, "symmetry": "Ag", "relative_intensity": null, "raman_active": true, "kinetic_energy": "Ba 99%"}, {"frequency_cm-1": 77, "symmetry": "Bu (⊥ b)", "relative_intensity": 2, "raman_active": false, "kinetic_energy": "Ba 95%"}, {"frequency_cm-1": 84, "symmetry": "Bg", "relative_intensity": null, "raman_active": true, "kinetic_energy": "Ba 99%"}, {"frequency_cm-1": 92, "symmetry": "Ag", "relative_intensity": null, "raman_active": true, "kinetic_energy": "Ba 97%"}, {"frequency_cm-1": 129, "symmetry": "Ag", "relative_intensity": null, "raman_active": true, "kinetic_energy": "Ba 98%"}, {"frequency_cm-1": 134, "symmetry": "Bu (⊥ b)", "relative_intensity": 0, "raman_active": false, "kinetic_energy": "Ba 96%"}, {"frequency_cm-1": 142, "symmetry": "Ag", "relative_intensity": null, "raman_active": true, "kinetic_energy": "Ba 96%"}, {"frequency_cm-1": 178, "symmetry": "Au (∥ b)", "relative_intensity": 100, "raman_active": false, "kinetic_energy": "N 91%"}, {"frequency_cm-1": 187, "symmetry": "Bu (⊥ b)", "relative_intensity": 11, "raman_active": false, "kinetic_energy": "N 91%", "motion": "shifts N₂ groups"}, {"frequency_cm-1": 188, "symmetry": "Bg", "relative_intensity": null, "raman_active": true, "kinetic_energy": "N 98%"}, {"frequency_cm-1": 204, "symmetry": "Au (∥ b)", "relative_intensity": 16, "raman_active": false, "kinetic_energy": "N 97%", "motion": "shifts N₂ groups"}, {"frequency_cm-1": 211, "symmetry": "Bu (⊥ b)", "relative_intensity": 88, "raman_active": false, "kinetic_energy": "N 91%"}, {"frequency_cm-1": 226, "symmetry": "Bu (⊥ b)", "relative_intensity": 35, "raman_active": false, "kinetic_energy": "N 94%", "motion": "shifts N₂ groups"}, {"frequency_cm-1": 230, "symmetry": "Ag", "relative_intensity": null, "raman_active": true, "kinetic_energy": "N 92%"}, {"frequency_cm-1": 303, "symmetry": "Ag", "relative_intensity": null, "raman_active": true, "kinetic_energy": "N 99%", "motion": "turns N₂ groups"}, {"frequency_cm-1": 318, "symmetry": "Bg", "relative_intensity": null, "raman_active": true, "kinetic_energy": "N 100%", "motion": "turns N₂ groups"}, {"frequency_cm-1": 375, "symmetry": "Ag", "relative_intensity": null, "raman_active": true, "kinetic_energy": "N 98%"}, {"frequency_cm-1": 389, "symmetry": "Bu (⊥ b)", "relative_intensity": 21, "raman_active": false, "kinetic_energy": "N 98%"}, {"frequency_cm-1": 1493, "symmetry": "Ag", "relative_intensity": null, "raman_active": true, "kinetic_energy": "N 100%", "motion": "stretches N–N"}]}, "ground_state": {"method": "r²SCAN+rVV10", "program": "dft", "energy_above_hull_meV_per_atom": 22, "magnetic_order": "antiferromagnetic"}, "notes_on_the_results": {"notes": ["The second strongest line, at 211 cm⁻¹, is 88% as strong as the strongest, so a small error could make them change places.", "The Born charges, as means over directions and each element's atoms, are 2.48 for Ba and −2.48 for N. A line's dipole needn't follow from the mean Born charges, since their principal values run from 1.76 to 3.08 for Ba and from −4.23 to −0.98 for N.", "The remaining notes are on the crystal's structure and ground state.", "Only estimates put some other structures of this formula higher, so one may still be lower. They rest partly on a stored DFT result in the DFT code's r²SCAN, shifted by a fit to the scale of the DFT code's r²SCAN+rVV10, and partly on a structure that a learned potential relaxed, and DFT didn't.", "Where a spin is spread over several atoms, as here, the gap in r²SCAN+rVV10 was typically about half of HSE06's in our tests."]}, "run_times": {"this_property": ["r²SCAN+rVV10 finite-difference Γ-point phonons with their ground state (16 atoms, 120 k-points, spin-polarised): 14 min on 16 vCPUs (Intel Xeon).", "r²SCAN+rVV10 single point with Berry-phase polarisation, 25 runs (16 atoms, 5×5×5 k-mesh, spin-polarised): 12 to 69 s each on 16 vCPUs, summing to 15 min.", "HSE06 single point (16 atoms, 3×3×3 k-mesh, spin-polarised): 35 s on 16 vCPUs (Intel Xeon).", "HSE06 DFPT permittivity and Born charges with their ground state (16 atoms, 3×3×3 k-mesh, further k-points of its own for the field's response, spin-polarised): 4.0 min on 32 vCPUs (AMD EPYC).", "Together these used 9.9 vCPU-hours."]}}